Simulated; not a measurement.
{"formula": "Zr3NiPd2Zn3", "space_group": "P-62m", "property": "electric field gradients and quadrupole couplings", "method": {"name": "r²SCAN", "program": "our DFT code", "known_error": "In our tests on 74 crystals, 83 quadrupole couplings of various elements lay typically 10% from the measured ones, and within 25% four times in five, though small ones can be far off."}, "notes": ["The gradients are for atoms at rest. Vzz is the tensor's principal value of largest size. A coupling is the size of eQVzz/h, for the isotope's tabulated quadrupole moment Q (Stone, IAEA, INDC(NDS)-0833, 2021).", "The gradient at Pd is what is left of large parts that cancel. In our repeats of gradients over 0.3 × 10²¹ V/m² that passed our other checks, our DFT code's and VASP's sizes differed by over a quarter at 3 of 36 sites of Pd and 12 of 55 of Pt.", "The gradient at Ni is less sure than the known error says. In our repeats of gradients over 0.3 × 10²¹ V/m² that passed our other checks, our DFT code's and VASP's sizes differed by over a quarter at 17 of 48 sites of Ni and 12 of 44 of Ir, against 4% of all others."], "caution": "Some of these results are doubtful; see the notes after them.", "structure": {"cell": {"a": 7.015, "c": 3.522}, "sites": [["Zr", "3f", 0.3945, 0, 0], ["Ni", "1a", 0, 0, 0], ["Pd", "2d", "1/3", "2/3", 0.5], ["Zn", "3g", 0.7504, 0, 0.5]], "relaxed_in": "r²SCAN", "starting_structure": "a calculated one from the Open Quantum Materials Database"}, "values": {"sites": {"Zr": {"Vzz_1e21_V_per_m2": -2.65, "asymmetry": 0.17, "isotope": "91Zr", "quadrupole_coupling_size_MHz": 11.3, "highest_NQR_line_MHz": 3.36}, "Ni": {"Vzz_1e21_V_per_m2": 0.4, "asymmetry": 0.0, "isotope": "61Ni", "quadrupole_coupling_size_MHz": 1.57, "highest_NQR_line_MHz": 0.786}, "Pd": {"Vzz_1e21_V_per_m2": 11.7, "asymmetry": 0.0, "isotope": "105Pd", "quadrupole_coupling_size_MHz": 186, "highest_NQR_line_MHz": 55.9}, "Zn": {"Vzz_1e21_V_per_m2": -0.41, "asymmetry": 0.24, "Vzz_axis": "at right angles to c", "isotope": "67Zn", "quadrupole_coupling_size_MHz": 1.2, "highest_NQR_line_MHz": 0.355}}}, "ground_state": {"method": "r²SCAN", "program": "our DFT code", "energy_above_hull_meV_per_atom": 26, "magnetic_order": "none"}, "notes_on_the_results": {"notes": ["At Zr, Ni and Pd, a coarser mesh of k-points may change the gradient by up to a quarter, or by 0.04 × 10²¹ V/m² where it is small."]}, "run_times": {"this_property": ["Our DFT code, r²SCAN single point with electric field gradients (9 atoms, 3,312 k-points): 24 s on 16 vCPUs (AMD EPYC).", "Our DFT code, r²SCAN single point with electric field gradients (9 atoms, 1,458 k-points): 48 s on 4 vCPUs (AMD EPYC).", "Together these used 9.6 vCPU-minutes."]}}